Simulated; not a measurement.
{"formula": "CaRhIn", "space_group": "Pnma", "property": "orbital make-up of the electronic states", "method": {"name": "r²SCAN, with Löwdin's projections of the states", "program": "our DFT code", "known_error": "In our tests on 61 crystals, our DFT code and VASP agreed within 0.05 eV on a centre and 1 point on a share nine times in ten, but another choice of orbitals often changes a share by 10 to 60% of itself, and typically moves a centre by 0.1 eV, or by 0.3 for an early metal's d and 0.7 for a metal's p."}, "notes": ["Our DFT code projects the states on free atoms' orbitals, made orthogonal by Löwdin's method, and our own script averages over energy, so counts and shares are approximate.", "A shell's centre is the mean energy of the middle 80% of its filled states, over all its element's atoms, and its marks are the means around their 10% and 90% points. Its count includes its share of the bonds, so a formally empty shell has one too.", "Energies are from the Fermi level, and states are counted down to −12 eV, or −17 for In 5s and In 5p. A shell may have gaps between its marks, so its centre is a mean and needn't be a level. Weight in a distant band can pull a mark far out, and the centre too.", "Densities of states are of both spins, and are converged to about 5%, except beside narrow peaks and in dips. Those at the Fermi level are averaged over about 0.1 eV, so beside a steep edge they take in its tail.", "The rest of the states lies in shells that aren't named, such as most elements' outer s, or in no orbital, as between the atoms. Most metals' empty p shells aren't projected on, so their neighbours' counts and shares take in part of that weight.", "The empty d shell of Ca is projected on for the shares, and not for the counts.", "The d shell of Ca is wide enough to take in part of the neighbours' states, so its weight at the Fermi level can be too high.", "These states are calculated without spin–orbit coupling, which would split In 5p."], "values": {"filled_shells": {"Rh 4d": {"electrons_per_atom": 8.7, "centre_eV": -1.9, "lower_mark_eV": -3.0, "upper_mark_eV": -1.1}, "In 5s": {"electrons_per_atom": 1.3, "centre_eV": -5.82, "lower_mark_eV": -7.5, "upper_mark_eV": -2.1}, "In 5p": {"electrons_per_atom": 2.3, "centre_eV": -2.56, "lower_mark_eV": -4.9, "upper_mark_eV": -0.6}}, "states_at_the_fermi_level_per_eV_per_atom": 0.51, "mean_states_per_eV_per_atom_in_ranges_from_the_fermi_level": {"−1.5 to 0 eV": 0.7, "−0.3 to 0 eV": 0.43, "0 to 0.3 eV": 0.56, "0 to 1.5 eV": 0.52}, "shares_at_the_fermi_level_percent": {"In 5p": 35, "Rh 4d": 32, "Ca 3d": 17, "In 5s": 4, "the rest": 11}, "states_at_the_fermi_level_per_eV_per_atom_of_its_element": {"Ca 3d": 0.26, "Rh 4d": 0.49, "In 5s": 0.065, "In 5p": 0.54}}, "structure": {"cell": {"a": 7.303, "b": 4.339, "c": 8.254}, "sites": [["Ca", "4c", 0.0246, 0.25, 0.1766], ["Rh", "4c", 0.2786, 0.25, 0.8772], ["In", "4c", 0.1507, 0.25, 0.5669]], "relaxed_in": "r²SCAN", "starting_structure": "a calculated one from the Materials Project"}, "ground_state": {"method": "r²SCAN", "program": "our DFT code", "energy_above_hull_meV_per_atom": 0, "magnetic_order": "none"}, "notes_on_the_results": {"notes": ["Within 1.5 eV of the Fermi level the density of states, per eV and atom and averaged over about 0.1 eV, is highest (2.43) at the lower end of that range. Within 1.5 eV of the Fermi level it is lowest (0.35) at −0.35 eV."]}, "run_times": {"this_property": ["Our DFT code, r²SCAN single point with density of states, 2 runs (12 atoms, 200 k-points, 1,080-point k-mesh for the density of states): 30 to 37 s each on 16 vCPUs.", "Of these, the runs added for the analysis of the shells (methods run: r²SCAN) used 8.0 vCPU-minutes.", "Of these, the runs added for the analysis of the Fermi level (methods run: r²SCAN) used 9.9 vCPU-minutes.", "A calculation may also rest on runs that weren't added for it."]}}